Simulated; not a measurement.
{"what": "The least recoil energy that knocks HfF off a surface, as in sputtering and in the ion step of plasma atomic layer etching", "surface": "a rearranged form of amorphous HfO₂ with F", "kick": "It's given to the group HfF, led by its Hf, with ligands that it shared with its neighbours, along the outward normal. All its atoms get the same velocity, whereas a real collision usually hits one. Of a recoil of the Hf alone, only 90% would be the motion of the group as a whole, so its threshold could be quite different.", "series": "Other records change the material, its ending, the modifier, its coverage, the kicked atoms or the angle.", "method": "Born–Oppenheimer molecular dynamics in plane-wave PAW DFT, with r²SCAN in VASP, a cutoff of 400 eV and no dipole correction. It has Γ alone, Gaussian smearing of 0.08 eV, whose free energy it follows, and the PAW files F, H, Hf_pv and O.", "search": "The kicked atoms are given one common velocity, and the rest start still, at 0 K. Velocity Verlet moves them on VASP's forces, with no thermostat and a time step that keeps each move under about 0.1 Å. As bonds stretch, the electrons are solved again from spin-polarised starts, and a lower state is taken. A trial near the threshold then goes back to about where that state became the lower. The energy that it still gains is added to the outward motion of the kicked atoms and their ligands. A trial ends once the leading atom has turned back, or has come clear, with whatever it carries, by 2.5 Å more than the covalent radii's sum and at least 4 Å, or by 0.8 Å less once it's over the whole slab and pulled by under 0.2 eV/Å. One that does neither in 1.6 ps or 700 steps, or that nears the slab's next image, counts as not leaving. One that is clear counts as leaving if it has energy to spare. That is its kinetic energy along the normal, less the binding that remains and the numerical drift of the total energy, of which a hot molecule, or one with atoms that weren't kicked, is charged only its rise's share. The binding comes from the slab and the fragment calculated apart, each neutral and as it stands. Kicks are tried until one that takes it off and one that doesn't lie within 6%. That assumes that a stronger kick never does less, which can fail where the atom runs into others or can take them with it.", "limits": "This is one site and one direction, and counts only the first flight. What leaves is taken to be neutral, and the electrons stay in their lowest state that was found. Their total spin is free to change, which a real flight may be too quick for, and would then cost more. There are no vibrations, which would spread the threshold, and no spin–orbit coupling, which would lower it for a heavy open-shell atom. It isn't the ion energy at which sputtering begins, since an ion passes on only part of its energy, and that has to be turned outwards.", "check_against_measurements": "Three thresholds in r²SCAN were checked against electron-beam damage. A threshold's largest part is the energy to free an atom, which was checked by 24 elements' cohesive energies, without zero-point or spin–orbit terms. In r²SCAN those are a mean of 0.36 eV (6%) off, and the differences between elements 0.51 eV (25%), of which 94% have the right sign. The three thresholds meet the marks that were set beforehand, and those differences miss theirs, of 20%. Neither check has a surface of this sort, so it's unchecked.", "slab": "Hf₂₈F₈H₆O₅₅, over 119 Å². The slab was cut from a glass that the learned potential PET-MAD-S 1.6 quenched from the melt, and that r²SCAN+rVV10 relaxed to zero stress. Its lower part is held, and carries three split water molecules. That potential placed the water, and annealed the slab, and r²SCAN+rVV10 then chose among several forms. The top's F atoms took the places of the hydroxyls from four split water molecules. This is one patch of 1.2 nm² of one glass, whose sites differ from each other and from other patches'. All that, and any count in its name, describes the surface as it was first made. A further search with nothing added, on learned potentials and then in DFT, found a rearranged form, which is the start here. Its energy against the first, in eV a cell, is -0.29 in r²SCAN+rVV10, -0.28 in RPBE and -0.23 in rev-vdW-DF2. Back bonds broken: 5 Hf–F and 4 Hf–O. New ones: 3 Hf–O and 4 Hf–F. A real surface needn't have this form. Its lattice is r²SCAN+rVV10's, from our DFT code. Its free atoms were relaxed in r²SCAN in VASP, to a largest force of 0.04 eV/Å.", "threshold_in_r²SCAN": {"no_threshold": "The search was stopped unfinished, for want of computing time. A kick of 32.75 eV took the Hf off, as HfFO. One of 27.69 eV didn't."}, "the_kicked_atoms": {"about": "In r²SCAN, before the kick. Bonds are judged by distance, up to 1.25 times the covalent radii's sum, but none is counted between a compound's cations, and only one for an H on a non-metal. Bader's charges scatter by about 0.1 e between like atoms.", "kicked_mass_Da": 197.5, "depth_of_the_Hf_under_the_highest_atom_Å": 3.84, "bonds_to_the_rest_Å": {"Hf–O": [1.98, 2.05, 2.08, 2.1, 2.21], "F–Hf": [2.34]}, "bonds_within_the_group_Å": {"Hf–F": [2.04]}, "Bader_charges_e": {"the_kicked_Hf": 2.6, "the_whole_group": 1.85, "mean_of_the_atoms_that_hold_it": {"Hf": 2.68, "O": -1.28}}, "the_slab's_gap_on_these_k_points_eV": 4.32}, "frozen_removal_energy": {"about": "The energy to take the kicked atoms far away with every atom frozen, theirs and the slab's, as single points on the r²SCAN structure. The slab and the free atoms are each neutral, and each the lowest that a few starting spins led to. The other methods start from r²SCAN's electronic states, and only rVV10 has long-range dispersion. Nothing relaxes, so it's more than a desorption energy.", "eV": {"r²SCAN": 19.56, "r²SCAN+rVV10": 19.93, "PBEsol": 19.39, "RPBE": 17.13, "HSE06": 19.58}, "the_methods": "agree that it costs energy", "spread_eV": 2.8, "spread_%_of_r²SCAN's": 14.3, "moments_in_r²SCAN_μB": {"free HfF": 1, "the slab that is left": 3.0}}, "trials_in_r²SCAN": [{"kick_eV": 27.69, "outcome": "the Hf turned back", "after_fs": 867, "steps_calculated": 370, "highest_rise_of_the_group's_centre_Å": 7.03, "drift_of_the_total_energy_%_of_the_kick": 6.7}, {"kick_eV": 32.75, "outcome": "HfFO leaves", "after_fs": 243, "steps_calculated": 127, "highest_rise_of_the_group's_centre_Å": 7.8, "kinetic_energy_along_the_normal_eV": 6.64, "binding_that_remains_eV": 0.63, "spare_eV": 5.69, "gained_by_changes_of_spin_state_eV": 0.02, "drift_of_the_total_energy_%_of_the_kick": 1.4}, {"kick_eV": 34.61, "outcome": "HfFO leaves", "after_fs": 263, "steps_calculated": 146, "highest_rise_of_the_group's_centre_Å": 8.14, "kinetic_energy_along_the_normal_eV": 4.88, "binding_that_remains_eV": 0.27, "spare_eV": 4.27, "gained_by_changes_of_spin_state_eV": 0.03, "drift_of_the_total_energy_%_of_the_kick": 1.5}], "the_slowest_flight_that_left": {"about": "In r²SCAN, after the kick of 32.75 eV. The rise, the kinetic energy and the pull are along the normal, for the centre of mass of the kicked atoms with any ligands that hung on them, less any that have broken away. Their moment is that within the PAW spheres, which hold only part of it.", "columns": ["fs", "rise_Å", "kinetic_energy_eV", "the_cell's_potential_energy_eV", "pull_back_eV_per_Å", "moment_μB"], "rows": [[9.36, 0.52, 30.15, 2.48, 8.43, 0.0], [19.63, 1.05, 24.9, 6.75, 10.56, 0.0], [31.04, 1.58, 19.51, 9.95, 9.47, 0.0], [42.28, 2.05, 15.46, 10.78, 7.89, 0.0], [55.56, 2.54, 13.2, 12.62, -0.64, 0.0], [68.71, 3.02, 13.44, 13.79, 3.08, 0.0], [82.92, 3.51, 11.09, 15.6, 4.91, 0.0], [99.87, 4.04, 9.71, 15.43, 0.9, 0.0], [115.75, 4.52, 9.04, 17.11, 1.32, 0.0], [133.15, 5.03, 8.6, 18.47, 0.3, 0.0], [150.69, 5.53, 7.89, 19.01, 2.49, 0.2], [168.18, 6.0, 7.12, 20.21, -0.07, 0.17], [187.83, 6.51, 6.19, 20.4, 2.26, 0.28], [208.69, 7.01, 5.76, 20.22, 0.93, 0.24], [230.17, 7.51, 5.57, 20.07, 0.19, 0.29]], "hardest_pull_eV_per_Å": 10.56, "at_a_rise_of_Å": 1.05, "as_HfFO_comes_clear": {"angle_from_the_normal_deg": 12, "kinetic_energy_of_its_sideways_motion_eV": 0.28, "kinetic_energy_of_its_rotation_and_vibration_eV": 1.53, "kinetic_energy_of_the_slab_eV": 3.86, "largest_move_of_an_atom_of_the_slab_Å": 4.15}}, "tests_of_the_method": {"The frozen removal energy in r²SCAN on a shifted 2×2 mesh": {"eV": 19.57, "difference_eV": 0.01, "difference_%": 0.1}}, "structure": {"about": "In Å, with atoms counted from 0.", "cell": [[11.045, 0.0, 0.0], [-0.301, 10.819, 0.0], [0.0, 0.0, 27.0]], "symbols": ["O", "O", "O", "Hf", "Hf", "O", "O", "O", "Hf", "O", "Hf", "Hf", "O", "O", "O", "O", "O", "Hf", "O", "Hf", "Hf", "O", "O", "O", "O", "O", "O", "Hf", "O", "O", "Hf", "O", "Hf", "Hf", "O", "Hf", "O", "O", "O", "Hf", "O", "H", "H", "O", "H", "H", "O", "H", "H", "O", "Hf", "O", "O", "O", "O", "O", "Hf", "Hf", "O", "O", "Hf", "O", "O", "Hf", "O", "O", "O", "O", "Hf", "O", "Hf", "O", "Hf", "O", "O", "O", "O", "Hf", "Hf", "Hf", "Hf", "O", "O", "O", "Hf", "O", "O", "Hf", "O", "F", "F", "F", "F", "F", "F", "F", "F"], "positions": [[4.261, 1.958, 4.916], [9.528, 8.735, 4.066], [10.165, 4.413, 4.75], [1.026, 4.792, 4.981], [-0.088, 9.996, 4.558], [4.146, 7.474, 2.655], [6.901, 8.256, 4.61], [1.971, 3.436, 3.627], [3.057, 7.979, 4.209], [5.046, 4.194, 6.951], [2.333, 1.742, 4.914], [5.618, 2.347, 6.356], [9.872, 0.572, 5.287], [7.57, 2.533, 5.751], [1.544, 9.102, 3.87], [0.983, 5.385, 6.872], [2.018, 6.307, 4.3], [8.725, 8.243, 5.782], [9.403, 6.454, 6.39], [8.717, 4.309, 6.109], [5.617, 9.168, 6.042], [10.53, 9.066, 6.431], [4.279, 2.08, 8.061], [5.564, 0.263, 6.567], [1.72, 0.124, 5.932], [3.958, 7.954, 6.117], [6.887, 7.56, 6.973], [8.797, 1.012, 6.78], [7.66, 9.826, 6.836], [9.74, 2.813, 7.216], [-0.152, 6.857, 7.828], [7.726, 4.499, 7.956], [0.732, 10.249, 7.7], [0.517, 3.438, 7.92], [1.548, 3.061, 6.13], [6.206, 5.764, 7.69], [1.466, 8.172, 7.661], [6.846, 1.814, 8.203], [5.192, 9.052, 8.168], [3.387, 7.977, 8.179], [6.962, 5.309, 5.578], [6.879, 6.044, 4.958], [6.892, 8.544, 3.691], [1.034, 0.885, 3.479], [0.503, 1.544, 3.021], [2.618, 3.776, 3.006], [4.565, 9.685, 4.312], [4.377, 10.627, 4.22], [3.936, 6.808, 2.0], [4.203, 6.122, 8.364], [4.117, 3.97, 8.887], [9.34, 8.107, 8.722], [10.046, 0.166, 8.223], [10.321, 5.041, 8.634], [5.953, 4.482, 9.737], [2.828, 10.212, 8.556], [5.167, 0.314, 8.62], [7.329, 8.74, 8.744], [1.03, 1.487, 8.36], [3.914, 2.91, 10.747], [7.561, 3.059, 9.532], [0.014, 3.142, 10.22], [0.304, 6.939, 9.972], [4.168, 5.135, 13.059], [6.681, 6.936, 9.401], [0.474, 9.853, 9.813], [4.488, 0.225, 10.586], [6.652, 10.527, 9.459], [10.85, 1.036, 10.013], [8.386, 4.327, 10.929], [10.236, 5.162, 10.618], [8.921, 1.67, 10.139], [2.337, 10.256, 10.636], [2.143, 4.015, 9.125], [6.62, 1.96, 10.96], [7.881, 8.942, 10.768], [2.853, 8.084, 10.148], [9.881, 8.529, 10.697], [7.097, 5.898, 11.015], [7.922, 0.174, 11.118], [4.931, 1.677, 11.947], [1.68, 1.256, 11.065], [9.631, 10.535, 11.385], [0.765, 5.079, 11.804], [1.922, 3.43, 11.099], [8.991, 6.693, 11.238], [3.169, 5.389, 11.235], [1.869, 6.945, 11.468], [5.827, 5.974, 12.466], [2.175, 9.085, 12.245], [5.255, 3.341, 13.138], [3.746, 0.671, 13.103], [6.595, 0.204, 12.667], [0.066, 7.921, 12.258], [2.703, 3.533, 13.038], [2.841, 6.756, 13.292], [4.176, 5.231, 14.954]], "held_atoms": [0, 1, 2, 3, 4, 5, 6, 7, 8, 9, 10, 11, 12, 13, 14, 15, 16, 17, 18, 19, 20, 21, 22, 23, 24, 25, 26, 27, 28, 29, 30, 31, 32, 33, 34, 35, 36, 37, 38, 39, 40, 41, 42, 43, 44, 45, 46, 47, 48], "kicked_atoms": [79, 92], "direction_of_the_kick": [0, 0, 1], "moves_of_over_0.2_Å_by_the_end_of_the_trial_at_32.75_eV": {"O 51": [0.15, -0.11, -0.24], "O 52": [0.08, 0.06, -0.19], "Hf 56": [-0.07, -0.13, 0.15], "Hf 57": [0.15, 0.13, 0.04], "O 65": [-0.13, -0.02, 0.17], "O 66": [0.04, -0.07, 0.51], "O 67": [-0.22, -0.15, 0.15], "O 69": [0.03, -0.2, 0.11], "Hf 70": [0.04, -0.27, 0.07], "O 71": [-0.13, -0.18, -0.11], "Hf 72": [0.09, 0.19, 0.18], "O 74": [-0.54, -2.06, 3.56], "O 75": [0.66, 0.22, -0.36], "Hf 77": [0.24, -0.27, -0.27], "Hf 79": [-0.19, 0.4, 7.98], "Hf 80": [0.23, -0.8, 1.3], "O 82": [-1.33, 2.19, 8.23], "O 85": [0.0, -0.07, -0.2], "F 89": [0.0, 0.17, 0.13], "F 90": [-0.01, -0.27, 0.19], "F 91": [-0.26, 0.15, 1.09], "F 92": [2.74, -0.95, 6.13], "F 96": [0.21, -0.11, 0.0]}}, "run_times": ["r²SCAN relaxation in VASP (97 atoms): 1,120 s on 16 vCPUs (Intel Xeon).", "single point in VASP (r²SCAN), 6 runs (94 to 97 atoms): 115 to 4,024 s each on 16 vCPUs (AMD EPYC, Intel Xeon).", "single points of a free atom or molecule in VASP, in several spin states (r²SCAN), 3 runs (2 to 3 atoms): 102 to 177 s each on 16 vCPUs (AMD EPYC, Intel Xeon).", "a leg of a r²SCAN trajectory in VASP, 29 runs (97 atoms): 4,058 to 13,327 s each on 16 vCPUs (AMD EPYC, Intel Xeon).", "single points in VASP (r²SCAN, r²SCAN+rVV10, PBEsol, RPBE), 2 runs (95 to 97 atoms): 378 to 1,251 s each on 16 vCPUs (Intel Xeon).", "single points of a free atom or molecule in VASP, in several spin states (r²SCAN, r²SCAN+rVV10, PBEsol, RPBE) (2 atoms): 161 s on 16 vCPUs (AMD EPYC).", "r²SCAN single point in VASP, with Bader's charges by critic2 (97 atoms): 179 s on 16 vCPUs (AMD EPYC).", "single points in VASP (r²SCAN, HSE06), 2 runs (95 to 97 atoms): 987 to 2,098 s each on 16 vCPUs (AMD EPYC, Intel Xeon).", "single points of a free atom or molecule in VASP, in several spin states (r²SCAN, HSE06) (2 atoms): 179 s on 16 vCPUs (AMD EPYC)."]}